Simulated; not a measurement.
{"formula": "BaPt5", "space_group": "P6/mmm", "property": "barrier to an atom's migration", "of": {"atom": "Pt", "mechanism": "interstitial", "path": "the easiest that leads in all three directions"}, "method": {"name": "r²SCAN in a supercell, on paths from nudged elastic bands in the learned potential PET-MAD", "program": "The DFT code, with UPET 0.3.1 and ASE 3.30 for the paths", "known_error": ""}, "notes": ["The barrier is the least energy, above the lowest form of one isolated interstitial, at which the hops that were found join into one network in three directions. The energy to make the interstitial, its binding to other defects, and zero-point motion are left out.", "The supercell has 54 atoms and repeats every 9.7 Å, with the crystal's lattice held. The interstitial is neutral, since the crystal is a metal.", "The potential's own figures and the hops' lengths come from structures that the learned potential PET-MAD relaxed and DFT didn't. The potential was trained on r²SCAN.", "The search follows a limited number of forms and hops, and can miss a lower path.", "Fixed settings of the search for hops, unless a run says otherwise: BFGS relaxes the defect's forms to 0.015 eV/Å or for 150 steps, whichever comes first. Each hop is first relaxed halfway along, in up to 5 of the roomiest ways past the atoms in between. Only hops that may bear on a barrier, and a few more, get a band, by one of those ways. Another way gets one only if its middle lies below that band's top, so a lower way can be missed. A band starts with 5 to 9 images between its ends, and has springs of 1 eV/Å² and the improved tangent. FIRE moves it to 0.3 eV/Å or for 25 steps, and then, with its top image climbing and looser limits for the others, to 0.04 eV/Å or for 80 steps. A band that passes a resting place is split there. A top image that hasn't settled is then moved on its own, by BFGS. A hop is given up if its ends relax to other places, if over 0.12 eV/Å is left on its top image, or if an atom jumps over 2.2 Å between images. In a larger cell BFGS relaxes each form and saddle to 0.01 eV/Å or for 110 steps, with a saddle kept from moving along its unstable mode, or along its band if none is found. It counts as lost there if its fastest atom's distance to one of its 4 nearest neighbours changes by over 0.3 Å. Any band still running 120 minutes into the search is stopped, and so is any relaxation at 180 minutes.", "Fixed settings of the denser bands in PET-MAD: up to 12 hops that still have no saddle, and may decide the easiest path or the barrier that was asked for, get such bands from two starts, and keep the lower. Those have 7 to 35 images between their ends, whatever number the run has set, and springs of 5 eV/Å². FIRE moves them whole for up to 250 steps, and only then do their top images climb, by BFGS. They are given up 220 minutes into the search, and in this potential the search's other two limits on time are 180 minutes longer than usual.", "Fixed settings of DFT's correction of a hop: it takes up to 10 quasi-Newton steps, which start from the potential's force constants and move no atom over 0.2 Å. They end once the next is predicted to change the energy by under 0.02 eV, or 0.06 after the last that is allowed, and that change is added. A saddle whose first forces reach 0.15 eV/Å (rms) is also tested by a step off it, if any step is left.", "The values leave out spin–orbit coupling."], "caution": "Some of these results are doubtful; see the notes after them.", "values": {"barrier_in_all_three_directions_eV": 2.66, "hops_calculated_in_DFT": [{"between": "two like interstitial sites", "length_Å": 4.32, "direction": "along c", "saddle_above_the_lowest_form_eV": 2.66}, {"between": "two like interstitial sites", "atoms_move_by_Å": [3.89, 3.86], "saddle_above_the_lowest_form_eV": 2.67}], "neighbours_of_the_moving_atom": {"at_the_limiting_saddle": "5 Pt at 2.36 to 2.73 Å and 1 Ba at 2.40 Å", "nearest_other_atom_there": "Pt at 2.77 Å", "nearest_Pt_there_had_they_not_moved": "1.57 to 2.81 Å"}, "by_the_learned_potential_alone": {"barrier_in_all_three_directions_without_size_correction_eV": null, "energies_along_the_limiting_hop_without_size_correction_eV": [0.0, 0.52, 1.25, 2.24, 2.74, 2.71, 2.76, 2.33, 1.32, 0.53, 0.0], "limiting_hop_bows_by_Å": 1.8}}, "structure": {"cell": {"a": 5.572, "c": 4.323}, "sites": [["Ba", "1a", 0, 0, 0], ["Pt", "2c", "1/3", "2/3", 0], ["Pt", "3g", 0.5, 0, 0.5]], "relaxed_in": "r²SCAN", "starting_structure": "a calculated one from the Materials Project"}, "ground_state": {"method": "r²SCAN", "program": "dft", "energy_above_hull_meV_per_atom": 0, "magnetic_order": "none"}, "notes_on_the_results": {"notes": ["As the potential relaxes it in this supercell, without DFT, the interstitial is at (0.00, 0.00, 0.50), with 6 Pt at 2.74 Å and 2 Ba at 2.80 Å.", "For the interstitial, DFT's energy is that of a structure which the potential relaxed and DFT didn't, since DFT's forces on it were already small. The path also needs 1 other kind of hop, with a lower saddle, which this calculation left to the potential.", "The barrier isn't corrected for the strain between the defect and its periodic copies, which is often worth 0.1 eV. The potential's correction, from a cell of 324 atoms (16.7 Å), wasn't applied, since its energies shift there against each other by up to 0.64 eV, which is more than strain would explain, so the cell's size may matter more than usual. With the larger cell's energies, the potential's own barrier would go from 2.76 to 2.13 eV. No elastic band was run there, and its forms and saddles were only relaxed again, so one of them may have turned into another.", "In the potential, and before any correction for the cell's size, the limiting hop has a resting place on the way, 0.06 eV below the saddle.", "On the potential's interstitial and saddle, r²SCAN found forces of 0.09 eV/Å (rms). Relaxing the saddle in r²SCAN moved atoms by up to 0.14 Å. That took 1 step for the saddle.", "Of 6 candidate hops, the potential has a finished band for 5. The search dropped 1 of the 6 beforehand, for lying over about 5 eV halfway or for sliding to another resting place. With no correction for the cell's size, it has the limiting hop's top at 2.76 eV. The lowest hops that this calculation left to the potential are one in which 2 atoms move together, by 2.79 and 2.78 Å, with its top at 1.17 eV; one in which 2 atoms move together, by 3.87 and 3.86 Å, at 2.75 eV.", "The easiest path, which crosses the crystal in the ab plane, takes 1.57 eV with a size correction, by a calculation that rests partly on structures which only the potential relaxed.", "The potential's own barrier has no value, since the top of a hop that may decide the barrier changes from 2.77 to 2.13 eV between supercells of 54 and 324 atoms. Taken as they stand, its energies give 2.76 eV in this supercell.", "In the supercell the potential has 1.17 eV for the saddle that limits its own easiest path, and on the same structures, with no atom moved, a second potential, PET-OMat, has 1.60 eV."]}, "run_times": {"this_property": ["The learned potential PET-MAD, relaxations and nudged elastic bands for an interstitial's hops, then single points of the smaller cell in PET-OMat (55 atoms, at least 5 paths, minima and saddles relaxed again with 325 atoms): 68 min on 16 vCPUs (AMD EPYC).", "The learned potential PET-MAD, finite-difference Hessian to precondition DFT's steps, 3 runs (55 atoms): 34 to 43 s each on 4 vCPUs, summing to 1.9 min.", "r²SCAN single point, 5 runs (55 atoms, 100 k-points): 62 s to 4.1 min each on 16 vCPUs (AMD EPYC), summing to 15 min.", "Together these used 22 vCPU-hours."]}}